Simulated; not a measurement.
{"formula": "Ce(SO4)(OH)", "space_group": "P2_1/c", "property": "electric field gradients and quadrupole couplings", "method": {"name": "r²SCAN+U (U = 1 eV on Ce)", "program": "dft", "known_error": "In our tests on 74 crystals, none a known magnet or with a U, 83 quadrupole couplings lay typically 10% from the measured ones, but small ones can be far off, and in four salts with nearly degenerate d orbitals Fe's Mössbauer splittings were mostly 1.6 to 3 times too large."}, "notes": ["The gradients are for atoms at rest. Vzz is the tensor's principal value of largest size. A coupling is the size of eQVzz/h, for the isotope's tabulated quadrupole moment Q (Stone, IAEA, INDC(NDS)-0833, 2021). A site's number counts its element's sites in the structure's order.", "Spin–orbit coupling is left out, which can move the gradients at and beside Ce. In our tests it moved some heavy elements' by next to nothing, and Bi's in Bi₂Se₃ by over half.", "The gradients are those of the magnetic state, whose order, uneven filling of the orbitals or slight distortion can give a site a gradient or an asymmetry that the structure's symmetry forbids. Where it makes a site's atoms differ, the largest is given. An NQR line leaves out the hyperfine field of that order, which would split it.", "Our tests had no ²H. Where water or a CH₃, NH₃ or NH₄ group turns, a measured coupling is an average, and can be far smaller.", "The remaining notes are on the crystal's structure and ground state.", "In our tests on UO₂, CeO₂ and CeF₃, the gap in r²SCAN+U was about 1 to 3 eV too narrow (against the measured gaps in Chen and Kaltsoyannis, J. Phys. Chem. C 126, 11426, 2022; Lukens et al., Chemical Science, 2023; and Itoh et al., Journal of Luminescence, 2009).", "r²SCAN+U can choose the wrong magnetic order, or give one to a crystal that really has none."], "caution": "Some of these results are doubtful; see the notes after them.", "structure": {"cell": {"a": 4.541, "b": 12.606, "c": 7.099, "beta": 111.41}, "sites": [["Ce", "4e", 0.1612, 0.0672, 0.3045], ["H", "4e", 0.2063, 0.6544, 0.9681], ["S", "4e", 0.4024, 0.144, 0.885], ["O", "4e", 0.1993, 0.0684, 0.9478], ["O", "4e", 0.2249, 0.2429, 0.8147], ["O", "4e", 0.2328, 0.5866, 0.0373], ["O", "4e", 0.3072, 0.6652, 0.4422], ["O", "4e", 0.4691, 0.0949, 0.7157]], "relaxed_in": "r²SCAN+U (U = 1 eV on Ce)", "starting_structure": "a measured one from the Crystallography Open Database"}, "values": {"sites": {"Ce": {"Vzz_1e21_V_per_m2": null}, "H": {"Vzz_1e21_V_per_m2": 4.06, "asymmetry": 0.02, "isotope": "2H", "quadrupole_coupling_size_MHz": 0.28, "highest_NQR_line_MHz": 0.212}, "S": {"Vzz_1e21_V_per_m2": 1.36, "asymmetry": 0.66, "isotope": "33S", "quadrupole_coupling_size_MHz": 2.28, "highest_NQR_line_MHz": 1.22}, "O1": {"Vzz_1e21_V_per_m2": 13.6, "asymmetry": 0.26, "Vzz_axis": "towards a neighbouring S", "isotope": "17O", "quadrupole_coupling_size_MHz": 8.43, "highest_NQR_line_MHz": 2.5}, "O2": {"Vzz_1e21_V_per_m2": 13.5, "asymmetry": 0.01, "Vzz_axis": "towards a neighbouring S", "isotope": "17O", "quadrupole_coupling_size_MHz": 8.36, "highest_NQR_line_MHz": 2.51}, "O3": {"Vzz_1e21_V_per_m2": 11.3, "asymmetry": 0.16, "Vzz_axis": "towards a neighbouring H", "isotope": "17O", "quadrupole_coupling_size_MHz": 7.0, "highest_NQR_line_MHz": 2.09}, "O4": {"Vzz_1e21_V_per_m2": 13.2, "asymmetry": 0.06, "Vzz_axis": "towards a neighbouring S", "isotope": "17O", "quadrupole_coupling_size_MHz": 8.16, "highest_NQR_line_MHz": 2.45}, "O5": {"Vzz_1e21_V_per_m2": 13.6, "asymmetry": 0.16, "Vzz_axis": "towards a neighbouring S", "isotope": "17O", "quadrupole_coupling_size_MHz": 8.41, "highest_NQR_line_MHz": 2.51}}}, "ground_state": {"method": "r²SCAN+U", "program": "dft", "energy_above_hull_meV_per_atom": 0, "magnetic_order": "ferromagnetic", "kind_of_order_is_decided_in_this_method": false}, "notes_on_the_results": {"notes": ["In 10²¹ V/m², Vzz comes out as +5.61 (asymmetry 0.97) at Ce. That isn't given as a value, since the f shell may be partly filled, and this calculation can't be relied on for which of its orbitals are filled.", "By Löwdin's projections, O1's p orbital along the axis of Vzz holds 1.44 electrons, and the two across it 1.78 each on average; O2's p orbital along the axis of Vzz holds 1.44 electrons, and the two across it 1.78 each on average; O5's p orbital along the axis of Vzz holds 1.44 electrons, and the two across it 1.78 each on average. These counts move charge from anions to cations, so they compare only between sites with like neighbours, and to about 0.03 electron. In our tests such counts followed large changes of a gradient, but not always those of about 10%.", "Where the asymmetry is near 1, Vzz's sign and axis say little.", "The remaining notes are on the crystal's structure and ground state.", "The magnetic order is undecided, since the lowest states are too close to rank with confidence.", "The electrons with a U may settle in several states, and this is the lowest that a search found in this cell."]}, "run_times": {"this_property": ["r²SCAN+U single point with electric field gradients (32 atoms, 96 k-points, spin-polarised): 3.1 min on 16 vCPUs (AMD EPYC).", "r²SCAN+U single point (32 atoms, 96 k-points, spin-polarised): 3.1 min on 16 vCPUs (AMD EPYC).", "Together these used 99 vCPU-minutes."]}}